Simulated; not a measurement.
{"formula": "ZnAlPS", "space_group": "R3m", "property": "Seebeck coefficient against doping and temperature", "of": {"carriers": "electrons"}, "method": {"name": "Boltzmann equation at a constant relaxation time, on r²SCAN's bands with spin–orbit coupling", "program": "The DFT code and BoltzTraP2 26.3.1"}, "notes": ["BoltzTraP2 interpolated the bands from 329 k-points that symmetry leaves distinct, and misses further points near the edges by about 1 meV.", "Each mass is that of one parabolic band with as many electrons and the same conductivity or Seebeck coefficient.", "The values without an axis are for grains of all orientations side by side.", "While one sign of carrier conducts, the coefficient depends on how the relaxation time changes with energy, and not on its length. The second set of values has scattering in proportion to the density of states, which in doped crystals missed measurements by more, nearly always falling short, and sometimes had the wrong sign.", "The highest power factor is sought among the dopings of 10¹⁷ to 10²¹ per cm³ that give the coefficient the carriers' own sign, and leave the Fermi level within 0.5 eV of the gap.", "Doping only moves the Fermi level in the static crystal's bands, which is crude at 10²¹ per cm³. Phonon drag and polarons are left out, and whether the crystal can be so doped or so heated isn't calculated.", "The remaining notes are on the crystal's structure and ground state.", "The gap in r²SCAN is typically 20 to 30% too narrow, by our tests."], "caution": "Some of these results are doubtful; see the notes after them.", "values": {"net_doping_per_cm3": [1e+18, 1e+19, 1e+20, 1e+21], "seebeck_coefficient_microvolt_per_K": {"300 K": [-482, -287, -118, -33], "600 K": [-577, -380, -193, -65], "900 K": [-635, -437, -246, -96]}, "seebeck_coefficient_with_scattering_by_density_of_states_microvolt_per_K": {"300 K": [-424, -233, -80, -14], "600 K": [-520, -323, -143, -30], "900 K": [-574, -377, -188, -48]}, "seebeck_coefficient_by_axis_microvolt_per_K": {"a": {"300 K": [-482, -287, -118, -33], "600 K": [-578, -381, -194, -66], "900 K": [-636, -438, -247, -98]}, "c": {"300 K": [-482, -287, -118, -31], "600 K": [-576, -379, -192, -63], "900 K": [-633, -435, -243, -92]}}, "conductivity_over_relaxation_time_1e18_per_ohm_m_s": {"300 K": [0.074, 0.74, 7.3, 62], "600 K": [0.071, 0.71, 7.0, 61], "900 K": [0.068, 0.68, 6.7, 60]}, "conductivity_over_relaxation_time_by_axis_1e18_per_ohm_m_s": {"a": {"300 K": [0.078, 0.78, 7.6, 66], "600 K": [0.075, 0.75, 7.4, 65], "900 K": [0.072, 0.72, 7.1, 64]}, "c": {"300 K": [0.067, 0.66, 6.5, 54], "600 K": [0.064, 0.64, 6.3, 53], "900 K": [0.061, 0.61, 6.0, 52]}}, "fermi_level_above_the_conduction_band_bottom_eV": {"300 K": [-0.08, -0.02, 0.08, 0.34], "600 K": [-0.21, -0.09, 0.05, 0.34], "900 K": [-0.37, -0.19, 0.0, 0.32]}, "conductivity_mass_in_electron_masses": {"300 K": [0.38, 0.38, 0.39, 0.46], "600 K": [0.39, 0.4, 0.4, 0.46], "900 K": [0.41, 0.41, 0.42, 0.47]}, "seebeck_mass_in_electron_masses": {"300 K": [0.91, 0.92, 0.95, 1.1], "600 K": [0.96, 0.96, 0.98, 1.1], "900 K": [1.0, 1.0, 1.0, 1.1]}, "highest_power_factor_over_relaxation_time_1e10_W_per_m_K2_s": {"300 K": 10, "600 K": 29, "900 K": 56}, "doping_at_that_power_factor_per_cm3": {"300 K": 9e+19, "600 K": 3e+20, "900 K": 8e+20}, "seebeck_coefficient_at_that_power_factor_microvolt_per_K": {"300 K": -125, "600 K": -126, "900 K": -109}, "gap_of_these_bands_eV": 2.54}, "structure": {"cell": {"a": 3.847, "c": 18.768}, "sites": [["Zn", "3a", 0, 0, 0], ["Al", "3a", 0, 0, 0.4977], ["P", "3a", 0, 0, 0.1243], ["S", "3a", 0, 0, 0.6207]], "relaxed_in": "r²SCAN", "starting_structure": "a calculated one, made by putting other elements into a structure from the Materials Project or the Crystallography Open Database and relaxing it with the learned potential PET-OMat"}, "ground_state": {"method": "r²SCAN", "program": "dft", "energy_above_hull_meV_per_atom": 0, "magnetic_order": "none"}, "notes_on_the_results": {"notes": ["The bands have a gap of 2.54 eV, against a gap of 2.56 eV without spin–orbit coupling.", "Within 0.3 eV of their bottom, the conduction bands have minima at the zone-boundary point k = (0, 0.5, 1) (3 valleys) and at Γ (one valley, 0.04 eV higher). Here k is in the reciprocal axes of the conventional cell. Valleys with a barrier of under 15 meV between them count as one."], "on_the_method": {"known_error": "In our only tests with gaps over 1 eV in r²SCAN, on three oxides and TiCoSb, whose gaps reach 2.2 eV, it fell short of all 14 measured coefficients, typically by a third."}}, "run_times": {"this_property": ["r²SCAN+SOC single point with band energies (4 atoms, 108 k-points, bands at 58 k-points): 13 s on 4 vCPUs (AMD EPYC).", "r²SCAN+SOC single point with band energies, 2 runs (4 atoms, 108 k-points): 8 s (bands at 149 k-points) and 11 s (bands at 158 k-points) on 16 vCPUs (AMD EPYC).", "BoltzTraP2, band interpolation and Boltzmann transport (4 atoms, 14 bands, 329 irreducible k-points): 9 s on 4 vCPUs (Intel Xeon).", "BoltzTraP2, band interpolation and search for valleys (4 atoms, 14 bands, 329 irreducible k-points): 7 s on 4 vCPUs (Intel Xeon).", "Together these used 7.0 vCPU-minutes."]}}